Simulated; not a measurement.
{"formula": "TlCl", "space_group": "Cmcm", "property": "electronic permittivity and Born charges", "method": {"name": "HSE06 perturbation theory, with the ions held, on the structure from r²SCAN+rVV10", "program": "dft", "known_error": "In our tests of HSE06 on 19 crystals without moments, the electronic permittivity was typically 2% from the measured one, and at worst 35% too low."}, "notes": ["The indices and the reflectance, at normal incidence, hold well below the gap and above the vibrations, and the polarisability is by Clausius and Mossotti's relation. A single permittivity is a mean over directions, and the single index and the reflectance follow from the mean electronic permittivity. The principal indices are listed lowest first, and the birefringence is their spread.", "Tensors have x along a and y in the plane of a and b, and a Born tensor is that of the atom at its site's listed position, with a row for each direction of the field.", "The structure's stability wasn't tested in HSE06.", "The values leave out spin–orbit coupling.", "The remaining notes are on the crystal's structure and ground state.", "A real form can lie above another if it is made at high pressure or temperature. DFT can also misrank two forms, as r²SCAN puts rutile above anatase, and hcp Co above bcc.", "Without spin–orbit coupling, the gap in r²SCAN+rVV10 of a halide of Tl or Pb is typically about 10% too narrow.", "With spin–orbit coupling a gap in r²SCAN+rVV10 is usually too narrow, so it needn't be nearer the real one than the gap without."], "values": {"electronic_permittivity": 4.62, "refractive_index": 2.15, "principal_refractive_indices": [2.069, 2.166, 2.211], "birefringence": 0.143, "reflectance_below_the_gap": 0.133, "electronic_polarisability_Å3_per_formula_unit": 7.67, "electronic_permittivity_tensor": [[4.28, 0, 0], [0, 4.69, 0], [0, 0, 4.89]], "born_charges_e": [{"site": "Tl", "mean": 1.96, "tensor": [[1.77, 0, 0], [0, 1.99, 0], [0, 0, 2.1]]}, {"site": "Cl", "mean": -1.96, "tensor": [[-1.77, 0, 0], [0, -1.99, 0], [0, 0, -2.1]]}]}, "measured": ["Measured on TlCl (Pm-3m): electronic permittivity 5.1 (square of refractive index).", "Measured on TlCl (Pm-3m): electronic permittivity 4.76 (293 K).", "Measured on TlCl (Pm-3m): electronic permittivity 5.1 (table mostly at 300 K).", "Measured on TlCl (Pm-3m): refractive index 2.198 (at 750 nm, 298 K).", "Measured on TlCl (Pm-3m): refractive index 2.193 (single crystal).", "Measured on TlCl (Pm-3m): refractive index 2.247 (at 589 nm)."], "structure": {"cell": {"a": 4.131, "b": 11.875, "c": 4.788}, "sites": [["Tl", "4c", 0, 0.1107, 0.25], ["Cl", "4c", 0, 0.3606, 0.25]], "relaxed_in": "r²SCAN+rVV10", "starting_structure": "a calculated one from the Materials Project"}, "ground_state": {"method": "r²SCAN+rVV10", "program": "dft", "energy_above_hull_meV_per_atom": 14, "magnetic_order": "none"}, "notes_on_the_results": {"notes": ["Light that passes straight through the layers has indices of 2.069 and 2.211, which differ by 0.143.", "The remaining notes are on the crystal's structure and ground state.", "The crystal lies 14 meV per atom above another structure of this formula, a measured one (COD 9008794) in space group Pm-3m."]}, "run_times": {"this_property": ["HSE06 single point (4 atoms, 36 k-points): 6 s on 16 vCPUs (AMD EPYC).", "HSE06 DFPT permittivity and Born charges with their ground state (4 atoms, 36 k-points, further k-points of its own for the field's response): 29 s on 16 vCPUs (AMD EPYC).", "Together these used 9.3 vCPU-minutes."]}}